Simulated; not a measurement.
{"reaction": "Ir(thd)(CO)2 + NH3 → Ir(NH2)(CO)2 + Hthd", "what": "Exchange of thd in dicarbonyl(2,2,6,6-tetramethyl-3,5-heptanedionato)iridium with NH3, in the gas", "ligands": {"thd": "2,2,6,6-tetramethyl-3,5-heptanedionato", "CO": "carbonyl", "NH2": "amido"}, "about": "Each species is calculated as one uncharged molecule in vacuum, in its lowest form found, whatever its form in a real solid, liquid or vapour. Molecules are chosen to fill series, and some have never been made.", "series": ["Exchange of X in Ir(CO)2X with NH3, in the gas"], "method": {"program": "The DFT code, in Gaussian basis sets, with all electrons and scalar relativity (X2C).", "structures": "Shapes, conformers and spins were searched with the learned potential OrbMol-v2. The lowest few of each spin were then relaxed in PBE0-D3(BJ), which also gave the harmonic vibrations. That used x2c-TZVPPall on C and H, and the energies' basis on other atoms.", "energies": "Single points on those structures, each with a search for lower electronic states, in x2c-TZVPPall (quadruple zeta from K on) with added diffuse functions, and with no counterpoise correction. Open shells are unrestricted, and so is a singlet where that lowers it. Each species has the spin that is lowest in ωB97M-V, which is the main method. ωB97M(2) is a double hybrid. Its second-order term can fail badly for a partly filled d shell, above all in the first row.", "CCSD(T)": "On restricted Hartree–Fock orbitals, in x2c-TZVPPall, plus MP2's change on going to x2c-QZVPPall with added diffuse functions. Hf to Hg instead have cc-pwCVTZ-PP and cc-pwCVQZ-PP, with core potentials. The valence is correlated, with any shells just under it, and the rest is frozen. It isn't extrapolated to a complete basis.", "thermal_terms": "An ideal gas at 1 bar, of rigid rotors with PBE0-D3(BJ)'s unscaled harmonic vibrations. The entropy of modes under about 100 cm⁻¹ is damped by Grimme's formula. Only one conformer counts, so entropies and free energies of floppy molecules are rough. All the methods share these terms, and the spin–orbit shift.", "charges_and_bond_orders": "Intrinsic charges and spin populations come from the DFT code's own form of intrinsic atomic orbitals, and bond orders are Wiberg–Mayer indices in similar orbitals.", "spin_orbit_coupling": "Its shift is that of self-consistent two-component PBE0, in a triple-zeta basis with spin–orbit core potentials on heavy atoms. A light degenerate radical has its first-order lowering instead, and a free F, Cl or Br atom has its hydride's shift plus that lowering (an atom's from the DFT code's built-in PBE atom)."}, "check_against_measurements": "This reaction counts as unchecked, as the check had too few cases like it. On 30 measured exchange enthalpies (nearly all the mean, per ligand, of replacing all of a centre's halides, methyls or hydrides with HF or water), ωB97M-V is off by a mean of 5 kJ/mol (11%), and passes the marks that were set beforehand.", "check_of_the_search": "Of 139 random reactions that were searched again, with 2.5 times the effort and other random starts, 0 of 263 species and 2 of 32 saddles came out over 4 kJ/mol lower. The largest fall in a barrier was 41 kJ/mol (13%). The reaction enthalpies moved by a mean of 0.1 kJ/mol (0.04%). That leaves out 1 whose repeat hadn't ended.", "products_less_reactants": {"enthalpy_at_298_K_kJ_per_mol": {"ωB97M-V": 137.6, "PBE0-D3(BJ)": 125.6, "r²SCAN-D4": 128.7, "ωB97M(2)": 146.6, "CCSD(T)": 140.3}, "agreement": "The 5 values agree on its sign. They span 21 kJ/mol, or 15% of ωB97M-V's.", "its_parts_kJ_per_mol": {"ωB97M-V electronic energy": 141.0, "spin–orbit shift": -0.6, "PBE0-D3(BJ) zero-point energy": 1.3, "heating to 298 K": -4.1}, "PBE0-D3(BJ)_entropy_at_298_K_J_per_mol_K": 51, "ωB97M-V_Gibbs_energy_at_1_bar_kJ_per_mol": {"298 K": 122, "500 K": 110, "700 K": 98}, "D3(BJ)_dispersion's_part_of_PBE0's_value_kJ_per_mol": 11.7}, "barrier": {"path": "One step, in the reactant's spin, in which one molecule of the co-reactant binds to the centre, and passes a hydrogen to the leaving ligand's donor atom. No other mechanism was searched, and one may be faster. Any complex of the two reactants isn't calculated here. Where a Lewis acid meets a base such as NH3 or H2O, the barrier from their complex can be higher by 100 kJ/mol or more.", "no_result": "In 32 tries the learned potential OrbMol-v2 found no saddle point that joins these reactants and products. That doesn't show that there is none."}, "species": [{"species": "Ir(thd)(CO)2", "name": "dicarbonyl(2,2,6,6-tetramethyl-3,5-heptanedionato)iridium", "formula": "C13H19IrO4", "spin": "singlet", "spins_tried": ["singlet", "triplet"], "starts_relaxed": {"by the learned potential": 42, "by DFT, until clearly higher": 4}, "in_PBE0-D3(BJ)": {"bonds_to_the_centre": [{"ligand": "thd", "count": 1, "binds": "by 2 of its 2 possible donor atoms", "distances_Å": {"Ir–O": [2.017, 2.018]}, "sum_of_those_bonds'_orders": 0.68, "ligand's_intrinsic_charge_e": -0.47}, {"ligand": "CO", "count": 2, "distances_Å": {"Ir–C": 1.832}, "bond_order": 1.16, "relaxed_force_constant_N_per_m": 455, "ligand's_intrinsic_charge_e": -0.04}], "angles_degrees": {"C–Ir–C": [89], "C–Ir–O": [92, 179], "O–Ir–O": [88]}, "centre's_charge_e": {"intrinsic": 0.55, "Bader": 0.85}, "dipole_moment_D": 4.6, "highest_filled_level_eV": -6.81, "orbital_gap_eV": 5.16, "zero_point_energy_kJ_per_mol": 791.3, "entropy_at_298_K_J_per_mol_K": 606, "strongest_harmonic_infrared_bands_[cm⁻¹,km/mol]": [[1580, 538], [1622, 478], [2096, 998], [2165, 950], [3126, 185]], "atoms_Å": "Ir 0.000 0.000 0.000; C -3.491 -3.183 -2.877; C -2.452 -2.070 -2.898; C -3.084 -0.798 -3.471; C -1.272 -2.496 -3.776; C -1.899 -1.732 -1.520; O -1.031 -0.801 -1.537; C -2.327 -2.400 -0.375; C -1.861 -2.150 0.913; C -2.375 -2.931 2.116; C -1.175 -3.637 2.754; C -2.964 -1.924 3.108; C -3.436 -3.964 1.758; O -0.984 -1.277 1.213; H -3.836 -3.368 -3.896; H -4.363 -2.916 -2.277; H -3.078 -4.119 -2.495; H -2.357 0.012 -3.514; H -3.449 -0.993 -4.482; H -3.929 -0.470 -2.862; H -0.799 -3.401 -3.388; H -1.624 -2.705 -4.789; H -0.520 -1.709 -3.825; H -3.070 -3.167 -0.496; H -0.407 -2.918 3.037; H -0.733 -4.361 2.066; H -1.498 -4.173 3.649; H -3.822 -1.404 2.678; H -3.299 -2.447 4.006; H -2.220 -1.181 3.395; H -3.755 -4.477 2.667; H -4.319 -3.503 1.312; H -3.053 -4.721 1.071; C 0.880 1.152 -1.120; O 1.424 1.866 -1.828; C 0.927 0.710 1.411; O 1.502 1.145 2.298"}}, {"species": "NH3", "name": "ammonia", "formula": "H3N", "smiles": "N", "spin": "singlet"}, {"species": "Ir(NH2)(CO)2", "name": "amidodicarbonyliridium", "formula": "C2H2IrNO2", "spin": "singlet", "spins_tried": ["singlet", "triplet"], "starts_relaxed": {"by the learned potential": 30, "by DFT, until clearly higher": 12}, "in_PBE0-D3(BJ)": {"bonds_to_the_centre": [{"ligand": "NH2", "count": 1, "distances_Å": {"Ir–N": 1.896}, "bond_order": 0.81, "relaxed_force_constant_N_per_m": 430, "ligand's_intrinsic_charge_e": -0.35}, {"ligand": "CO", "count": 2, "distances_Å": {"Ir–C": 1.829}, "bond_order": 1.16, "relaxed_force_constant_N_per_m": 404, "ligand's_intrinsic_charge_e": -0.06}], "angles_degrees": {"C–Ir–C": [84], "C–Ir–N": [138]}, "centre's_charge_e": {"intrinsic": 0.47, "Bader": 0.66}, "dipole_moment_D": 2.55, "highest_filled_level_eV": -7.12, "orbital_gap_eV": 5.21, "zero_point_energy_kJ_per_mol": 114.7, "entropy_at_298_K_J_per_mol_K": 351, "strongest_harmonic_infrared_bands_[cm⁻¹,km/mol]": [[658, 82], [715, 78], [2090, 1157], [2158, 581], [3554, 42]], "atoms_Å": "Ir 0.000 0.000 0.000; N -1.667 0.369 0.824; H -2.567 0.290 0.371; H -1.784 0.672 1.781; C 1.274 0.904 -0.951; O 2.026 1.534 -1.539; C 1.114 -1.432 -0.229; O 1.758 -2.372 -0.331"}}, {"species": "Hthd", "name": "2,2,6,6-tetramethyl-3,5-heptanedione (enol)", "formula": "C11H20O2", "smiles": "CC(C)(C)C(=O)/C=C(\\O)C(C)(C)C", "spin": "singlet"}], "run_times": ["search over shapes, conformers and spins, with the learned potential OrbMol-v2, 4 runs (4 to 37 atoms): 11 to 722 s each on 4 vCPUs (AMD EPYC).", "PBE0-D3(BJ) relaxations and vibrations, in the DFT code, 2 runs (33 to 37 atoms): 122 to 1,038 s each on 16 vCPUs (AMD EPYC).", "single points in four functionals, with PBE0's charges and bond orders, in the DFT code, 2 runs (33 to 37 atoms): 116 to 420 s each on 16 vCPUs (AMD EPYC).", "PBE0-D3(BJ) relaxations and vibrations, in the DFT code, 2 runs (4 to 8 atoms): 7 to 2,965 s each on 4 vCPUs (AMD EPYC).", "single points in four functionals, with PBE0's charges and bond orders, in the DFT code, 2 runs (4 to 8 atoms): 15 to 130 s each on 4 vCPUs (AMD EPYC).", "PBE0 single points without and with spin–orbit coupling, in the DFT code (37 atoms): 39 s on 16 vCPUs (AMD EPYC).", "CCSD(T) in a triple-zeta basis, and MP2 in a quadruple-zeta one, in the DFT code (37 atoms): 238 s on one H200.", "PBE0 single points without and with spin–orbit coupling, in the DFT code, 2 runs (4 to 8 atoms): 3 to 9 s each on 4 vCPUs (AMD EPYC).", "CCSD(T) in a triple-zeta basis, and MP2 in a quadruple-zeta one, in the DFT code (4 atoms): 3 s on 4 vCPUs (AMD EPYC).", "CCSD(T) in a triple-zeta basis, and MP2 in a quadruple-zeta one, in the DFT code (8 atoms): 55 s on 16 vCPUs (AMD EPYC).", "PBE0 single points without and with spin–orbit coupling, in the DFT code (33 atoms): 37 s on 8 vCPUs (AMD EPYC).", "CCSD(T) in a triple-zeta basis, and MP2 in a quadruple-zeta one, in the DFT code (33 atoms): 82 s on one H100.", "search for the saddle point, with the learned potential OrbMol-v2 (41 atoms): 2,012 s on 4 vCPUs (AMD EPYC)."]}